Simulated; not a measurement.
{"formula": "NbV6Ru5", "space_group": "Cmmm", "property": "Mössbauer parameters", "of": {"nucleus": "99Ru"}, "method": {"name": "r²SCAN", "program": "dft", "known_error": "In our tests its isomer shifts missed 11 measured ones by 0.06 mm/s on average, of a range of 1.9."}, "notes": ["The parameters are for atoms at rest. Velocities are for the γ ray of 89.4 keV. The coupling is eQVzz, for the excited level's tabulated quadrupole moment Q of +231 mb (Stone, IAEA, INDC(NDS)-0833, 2021). A site's number counts its element's sites in the structure's order.", "The hyperfine field rests on the calculated magnetic order, leaves out its orbital and dipolar parts, which can be as large, and isn't given as a value. In our tests on two oxides, with parallel spins, it was 0.9 and 2.9 times the measured one.", "The isomer shift is against Ru metal, from the density at the nucleus by a straight line that is fitted to the measured shifts of 11 sites. Four of those are complex ions, which we calculated in salts of our own choice. We haven't compared this nucleus's calculated couplings with measured ones.", "The gradients are those of the magnetic state, whose order, uneven filling of the orbitals or slight distortion can give a site a gradient or an asymmetry that the structure's symmetry forbids."], "caution": "The crystal's structure or ground state is in some doubt; see the notes after the results.", "structure": {"cell": {"a": 4.254, "b": 12.801, "c": 6.021}, "sites": [["Nb", "2a", 0, 0, 0], ["V", "4l", 0, 0.5, 0.2513], ["V", "8n", 0, 0.1661, 0.2493], ["Ru", "2d", 0, 0, 0.5], ["Ru", "4i", 0, 0.3306, 0], ["Ru", "4j", 0, 0.3323, 0.5]], "relaxed_in": "r²SCAN", "starting_structure": "a calculated one from the Alexandria database"}, "values": {"sites": {"Ru1": {"isomer_shift_mm_per_s": 0.12, "quadrupole_coupling_mm_per_s": -0.64, "Vzz_1e21_V_per_m2": -8.24, "asymmetry": 0.12, "Vzz_axis": "along c", "contact_hyperfine_field_T": null}, "Ru2": {"isomer_shift_mm_per_s": 0.13, "quadrupole_coupling_mm_per_s": 0.34, "Vzz_1e21_V_per_m2": 4.4, "asymmetry": 0.03, "Vzz_axis": "along c", "contact_hyperfine_field_T": null}, "Ru3": {"isomer_shift_mm_per_s": 0.04, "quadrupole_coupling_mm_per_s": 0.05, "Vzz_1e21_V_per_m2": 0.61, "asymmetry": 0.25, "Vzz_axis": "along c", "contact_hyperfine_field_T": null}}, "mean_isomer_shift_mm_per_s": 0.09}, "ground_state": {"method": "r²SCAN", "program": "dft", "energy_above_hull_meV_per_atom": 52, "magnetic_order": "ferromagnetic"}, "notes_on_the_results": {"notes": ["At Ru1 the calculation gives a contact hyperfine field of −2.4 T, counted as positive along the crystal's net spin moment.", "At Ru2 the calculation gives a contact hyperfine field of −2.9 T, counted as positive along the crystal's net spin moment.", "At Ru3, a coarser mesh of k-points changes the quadrupole coupling by 0.01 mm/s.", "At Ru3 the calculation gives a contact hyperfine field of −2.2 T, counted as positive along the crystal's net spin moment.", "By Löwdin's projections, Ru1's d orbitals hold 7.32 electrons, and dxy + dx²−y² − (dxz + dyz)/2 − dz² is −0.06, with z along the axis of Vzz; Ru2's d orbitals hold 7.31 electrons, and dxy + dx²−y² − (dxz + dyz)/2 − dz² is +0.03, with z along the axis of Vzz; Ru3's d orbitals hold 7.36 electrons, and dxy + dx²−y² − (dxz + dyz)/2 − dz² is +0.02, with z along the axis of Vzz. These counts move charge from anions to cations, so they compare only between sites with like neighbours, and to about 0.03 electron. A positive imbalance makes Vzz more positive, but uneven p orbitals, which aren't counted, often outweigh it.", "The remaining notes are on the crystal's structure and ground state.", "DFT often gives a metal weak moments that the real one lacks, so this one's may not be real."]}, "run_times": {"this_property": ["r²SCAN single point with electric field gradients, 2 runs (12 atoms, spin-polarised): 42 s (540 k-points) and 65 s (1,152 k-points) on 16 vCPUs (AMD EPYC).", "r²SCAN single point (12 atoms, 540 k-points, spin-polarised): 45 s on 16 vCPUs (AMD EPYC).", "Together these used 41 vCPU-minutes."]}}